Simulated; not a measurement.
{"material": "amorphous Si₈₇Ge₁₃ oxide", "family": "silicate glasses and oxynitrides", "design": {"base": "Si", "second": "Ge", "second_percent": 13, "third": null, "third_percent": 0, "fourth": null, "fourth_percent": 0, "nitrogen": 0}, "nominal_atomic_percent": {"Ge": 4.33, "O": 66.67, "Si": 29.0}, "method": "One cell of this glass, which learned potentials quenched from the melt and DFT then relaxed. One cell's values scatter about the glass's. Springs kept the hot anions from pairing. So fast a quench leaves more disorder than a real glass has, and the composition may really crystallise or unmix. VASP then calculated the cells in r²SCAN+rVV10 at one k-point, without spin. A cell counts as relaxed if no force is over 0.15 eV/Å. A learned potential proposes how the ions follow a strain or a field, and directions in which it slides are pinned. That can leave one cell's modulus a fifth too high. The moduli are Voigt's averages, an upper bound. Neighbours are counted within 1.32 times the cation's usual distance to its three nearest anions, and their means are over the cations. The mean bond length averages each kind of bond's median. The formation energy is from the elements' crystals and molecules, whose runs had their own cutoff and k-meshes, with no correction. The electrons' responses are plain r²SCAN's. The spectrum is of independent electrons on a finer mesh, with the empty bands raised by HSE06's shift. Tauc's line is fitted where α is 30,000 to 100,000 per cm, and no gap is given where it ends well below the cells' lowest transitions. The index is at 633 nm, from ε∞ in a finite field, with that spectrum's dispersion.", "check_against_measurements": {"summary": "Against measurements on dense films and bulk glasses of oxides and oxynitrides, this method's mean error, and its root-mean-square error in a change, were: density 1% low and 5% (45 cases); Young's modulus 18% low and 21% (29 cases); index 1% high and 3% (34 cases); dielectric constant κ 3% low and 37% (76 cases); Tauc gap 13% low and 23% (31 cases, and 1 with no value). Over amorphous materials of all sorts, they were 1% high and 2% for 50 bond lengths, and 1% high and 13% for 53 coordination numbers. No formation energy or thermal conductivity was compared.", "properties": {"density": {"bar": "met", "least_change_taken_as_resolved": "12%"}, "Young's modulus": {"bar": "missed, with an error in a change of 21% (23% among films), against a bar of 11% and 64% for predicting no change", "least_change_taken_as_resolved": "26%"}, "refractive index": {"bar": "missed, with an error in a change of 4.1% among films, against a bar of 3.5% and 19% for predicting no change", "least_change_taken_as_resolved": "7%"}, "dielectric constant κ": {"bar": "missed, with an error in a change of 37% (45% among films), against a bar of 15% and 90% for predicting no change", "least_change_taken_as_resolved": "57%"}, "Tauc gap": {"bar": "missed, with an error in a change of 23%, against a bar of 9% and 39% for predicting no change", "least_change_taken_as_resolved": "26%"}, "mean bond length": {"bar": "missed, with an error in a change of 2.7% among films, against a bar of 2% and 22% for predicting no change", "least_change_taken_as_resolved": "4%"}, "mean coordination number": {"bar": "missed, with an error in a change of 13% (15% among films), against a bar of 10% and 69% for predicting no change", "least_change_taken_as_resolved": "17%"}}}, "atoms_in_the_cell": {"Ge": 5, "O": 68, "Si": 29}, "density_g_per_cm3": 2.407, "youngs_modulus_gpa": 59.362, "mean_coordination": 4.0, "mean_bond_length_angstrom": 1.637, "formation_energy_ev_per_atom": -2.8, "bulk_modulus_gpa": 27.283, "shear_modulus_gpa": 26.096, "failures": [], "structure_from_the_learned_potential": {"cubic_cell_side_angstrom": 11.64, "positions_angstrom": {"Ge": [[10.917, 8.838, 10.146], [6.362, 2.965, 9.233], [9.94, 5.819, 7.163], [9.257, 6.431, 10.45], [9.254, 9.687, 7.812]], "O": [[3.879, 6.446, 6.348], [7.291, 9.915, 4.166], [1.2, 5.353, 9.551], [9.398, 11.375, 4.887], [11.594, 7.621, 9.132], [2.347, 5.078, 4.624], [4.728, 1.894, 5.304], [10.542, 4.093, 1.81], [0.325, 3.42, 3.821], [4.848, 2.091, 9.326], [4.295, 8.356, 1.7], [2.071, 7.269, 2.632], [10.494, 5.622, 11.4], [7.104, 3.28, 5.086], [5.016, 6.601, 11.404], [0.496, 9.323, 11.233], [5.543, 2.862, 2.994], [2.693, 3.39, 2.652], [10.356, 9.13, 6.542], [1.983, 3.946, 0.068], [7.783, 6.059, 11.3], [7.182, 4.442, 1.688], [2.807, 0.519, 9.96], [6.982, 0.406, 5.602], [7.096, 11.368, 11.215], [4.856, 4.094, 0.646], [4.863, 4.512, 4.921], [9.105, 4.426, 6.591], [9.595, 8.885, 3.98], [9.023, 1.186, 0.447], [6.183, 4.501, 10.029], [3.37, 9.136, 6.407], [4.266, 6.875, 3.871], [3.211, 1.333, 7.422], [6.197, 9.783, 6.637], [8.658, 11.257, 7.432], [6.578, 7.071, 1.772], [10.24, 1.599, 2.705], [9.485, 8.127, 10.833], [6.521, 2.029, 0.757], [11.114, 11.361, 0.96], [2.321, 7.344, 8.105], [4.534, 11.058, 11.519], [2.063, 10.954, 0.715], [2.709, 11.567, 5.356], [6.121, 8.967, 11.585], [10.307, 10.104, 9.136], [2.262, 2.948, 9.24], [8.951, 1.957, 6.368], [9.604, 6.84, 5.772], [5.044, 7.993, 8.098], [0.749, 2.203, 1.494], [9.029, 6.211, 1.972], [7.615, 2.035, 10.007], [0.149, 7.838, 4.468], [0.063, 5.866, 7.279], [7.828, 8.7, 8.258], [4.891, 10.646, 4.638], [11.451, 6.663, 2.045], [8.955, 10.937, 2.352], [3.215, 1.64, 0.672], [3.681, 4.965, 10.012], [5.815, 10.17, 9.279], [6.902, 3.253, 7.624], [2.95, 9.287, 3.84], [9.184, 6.029, 8.754], [0.457, 9.293, 2.222], [2.245, 2.508, 5.215]], "Si": [[10.426, 5.636, 1.394], [3.298, 1.727, 8.975], [0.574, 7.801, 2.876], [8.005, 3.272, 6.439], [0.626, 10.243, 0.918], [4.967, 5.054, 10.957], [9.839, 0.446, 1.623], [6.231, 9.134, 8.103], [3.448, 7.977, 3.015], [8.825, 10.284, 3.814], [11.262, 2.83, 2.481], [3.437, 10.138, 5.118], [8.544, 0.453, 6.062], [6.337, 10.602, 5.268], [6.008, 3.343, 1.534], [2.237, 4.286, 10.146], [7.557, 1.252, 11.43], [3.132, 0.208, 11.532], [3.252, 1.408, 5.81], [3.818, 5.72, 4.92], [5.569, 3.103, 4.594], [3.652, 7.756, 7.251], [1.914, 3.61, 4.083], [10.362, 8.162, 5.213], [2.223, 2.807, 1.202], [7.618, 5.941, 1.284], [0.952, 6.546, 8.49], [5.489, 7.759, 0.791], [5.863, 10.396, 10.889]]}}, "structure_relaxed_by_dft": {"cubic_cell_side_angstrom": 11.605, "positions_angstrom": {"Ge": [[10.88, 8.831, 10.127], [6.34, 2.951, 9.194], [9.892, 5.805, 7.138], [9.209, 6.427, 10.418], [9.23, 9.653, 7.785]], "O": [[3.881, 6.418, 6.356], [7.264, 9.865, 4.131], [1.179, 5.34, 9.528], [9.37, 11.322, 4.859], [11.513, 7.595, 9.1], [2.328, 5.094, 4.632], [4.703, 1.876, 5.286], [10.477, 4.058, 1.78], [0.308, 3.45, 3.808], [4.827, 2.079, 9.333], [4.286, 8.359, 1.694], [2.083, 7.223, 2.595], [10.457, 5.62, 11.357], [7.085, 3.254, 5.04], [4.993, 6.584, 11.378], [0.522, 9.294, 11.198], [5.513, 2.819, 2.968], [2.691, 3.404, 2.663], [10.335, 9.098, 6.517], [1.977, 3.955, 0.084], [7.737, 6.055, 11.277], [7.152, 4.432, 1.698], [2.795, 0.499, 9.949], [6.955, 0.401, 5.556], [7.128, 11.326, 11.18], [4.834, 4.074, 0.634], [4.84, 4.488, 4.89], [9.059, 4.414, 6.56], [9.581, 8.844, 3.948], [9.032, 1.207, 0.435], [6.173, 4.488, 9.99], [3.353, 9.103, 6.389], [4.265, 6.87, 3.874], [3.201, 1.326, 7.409], [6.186, 9.738, 6.605], [8.607, 11.212, 7.399], [6.548, 7.059, 1.79], [10.214, 1.578, 2.718], [9.442, 8.126, 10.819], [6.519, 2.026, 0.728], [11.103, 11.324, 0.962], [2.297, 7.334, 8.092], [4.561, 11.048, 11.495], [2.094, 10.91, 0.75], [2.682, 11.533, 5.338], [6.12, 8.936, 11.533], [10.281, 10.097, 9.108], [2.245, 2.929, 9.233], [8.927, 1.946, 6.342], [9.561, 6.819, 5.742], [5.021, 7.981, 8.102], [0.754, 2.198, 1.509], [9.005, 6.202, 1.975], [7.611, 2.029, 9.95], [0.172, 7.797, 4.462], [0.053, 5.853, 7.248], [7.809, 8.655, 8.239], [4.862, 10.594, 4.611], [11.43, 6.604, 2.054], [8.921, 10.897, 2.317], [3.219, 1.649, 0.683], [3.667, 4.954, 9.969], [5.814, 10.171, 9.24], [6.847, 3.227, 7.57], [2.908, 9.25, 3.826], [9.13, 6.016, 8.724], [0.462, 9.247, 2.22], [2.223, 2.517, 5.21]], "Si": [[10.389, 5.609, 1.385], [3.279, 1.709, 8.965], [0.587, 7.753, 2.867], [7.972, 3.254, 6.401], [0.651, 10.205, 0.927], [4.953, 5.042, 10.913], [9.822, 0.443, 1.613], [6.218, 9.108, 8.08], [3.442, 7.954, 3.001], [8.798, 10.237, 3.779], [11.216, 2.824, 2.48], [3.405, 10.103, 5.1], [8.516, 0.444, 6.028], [6.312, 10.555, 5.234], [5.99, 3.325, 1.52], [2.221, 4.279, 10.12], [7.568, 1.254, 11.376], [3.148, 0.209, 11.519], [3.226, 1.407, 5.799], [3.813, 5.711, 4.919], [5.545, 3.075, 4.565], [3.637, 7.734, 7.249], [1.896, 3.628, 4.085], [10.342, 8.129, 5.189], [2.224, 2.815, 1.214], [7.589, 5.931, 1.299], [0.931, 6.531, 8.468], [5.477, 7.747, 0.79], [5.879, 10.375, 10.853]]}}, "run_times": ["melt and quench on the learned potential PET-MAD-S 1.6 (with VASP's single points, to correct its pressure), 6 runs (99 to 102 atoms): 5,363 to 8,078 s each on 4 vCPUs (AMD EPYC).", "r²SCAN+rVV10 relaxation in VASP, 6 runs (99 to 102 atoms): 423 to 1,397 s each on 16 vCPUs (AMD EPYC, Intel Xeon).", "r²SCAN response to a field in VASP, 4 runs (99 to 102 atoms): 968 to 1,791 s each on 16 vCPUs (AMD EPYC, Intel Xeon).", "r²SCAN+rVV10 force constants in VASP, 4 runs (99 to 102 atoms): 893 to 1,333 s each on 16 vCPUs (AMD EPYC).", "r²SCAN+rVV10 elastic constants in VASP, 6 runs (99 to 102 atoms): 1,901 to 2,246 s each on 16 vCPUs (AMD EPYC, Intel Xeon).", "HSE06 levels in VASP, 4 runs (99 to 102 atoms): 153 to 191 s each on 16 vCPUs (AMD EPYC, Intel Xeon).", "r²SCAN optical spectrum in VASP, 4 runs (99 to 102 atoms): 364 to 609 s each on 16 vCPUs (AMD EPYC, Intel Xeon).", "r²SCAN response to a field in VASP (again, by damped steps, as the Born charges had missed their sum rule), 3 runs (99 to 102 atoms): 1,097 to 2,611 s each on 16 vCPUs (AMD EPYC, Intel Xeon)."]}